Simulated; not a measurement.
{"formula": "Sr2InReO6", "space_group": "P2_1/c", "property": "band gap and magnetic moments under pressure", "method": {"name": "r²SCAN, from cells of slightly less and more volume with the shape and atoms relaxed, at 0 K", "program": "dft", "known_error": "In our tests of r²SCAN on nine mostly stiff crystals without moments, the gap's dE/d ln V was on average 1.0 eV from the measured one and its dE/dP 7 meV per GPa, though a soft crystal's error per GPa can be many times that, and those tests say nothing of a magnet's slopes."}, "notes": ["The slopes leave out spin–orbit coupling, which can change them.", "The remaining notes are on the crystal's structure and ground state.", "The magnetic orders were compared without spin–orbit coupling, which is strong on Re, and can change which is lowest.", "r²SCAN can choose the wrong magnetic order, or give one to a crystal that really has none."], "caution": "Some of these results are doubtful; see the notes after them.", "structure": {"cell": {"a": 5.714, "b": 5.737, "c": 9.912, "beta": 125.65}, "sites": [["Sr", "4e", 0.2558, 0.0312, 0.7489], ["In", "2a", 0, 0, 0], ["Re", "2d", 0.5, 0, 0.5], ["O", "4e", 0.1964, 0.0126, 0.2628], ["O", "4e", 0.259, 0.7074, 0.0382], ["O", "4e", 0.335, 0.2273, 0.0331]], "relaxed_in": "r²SCAN", "starting_structure": "a calculated one from the Open Quantum Materials Database"}, "values": {"gap_slope_with_pressure_meV_per_GPa": -7.7, "gap_slope_with_log_volume_eV": 1.25, "least_direct_gap_slope_with_log_volume_eV": 0.84, "log_moment_slope_with_log_volume": 0.07, "hydrostatic_bulk_modulus_GPa": 162}, "ground_state": {"method": "r²SCAN", "program": "dft", "energy_above_hull_meV_per_atom": 37, "band_gap_eV": 0.1, "band_gap_with_spin_orbit_eV": 0.11, "magnetic_order": "ferromagnetic"}, "notes_on_the_results": {"notes": ["With 1% less and more volume (steps of 0.01 in ln V), and the shape and atoms relaxed, in the same magnetic order, the pressure changes by +1.66 and −1.58 GPa, which is a bulk modulus of 162 GPa. Each 1% of volume changes a by 0.30%, b by 0.36% and c by 0.32%, and the angles too.", "The r²SCAN gap changes by −12 meV when squeezed and by +13 meV when stretched, so dE/d ln V is 1.25 eV and dE/dP is −7.7 meV per GPa.", "The least direct gap changes by −8 meV when squeezed and by +9 meV when stretched, so its dE/d ln V is 0.84 eV and its dE/dP is −5.2 meV per GPa.", "The integral of the spin density's size, which is 0.21 μB per atom, changes by −0.07% when squeezed and by +0.08% when stretched, so d ln m/d ln V is 0.07. The net moment doesn't change.", "A slope of under 1 eV in the volume is within the method's error, so even its sign is unsure.", "The remaining notes are on the crystal's structure and ground state.", "Without a U, the gap in r²SCAN of a compound with moments on an open d shell can be several times too narrow."]}, "run_times": {"this_property": ["r²SCAN relaxation in a fixed cell, 7 runs (20 atoms, 150 k-points, spin-polarised): from 39 s (3 steps) to 84 s (6 steps) on 16 vCPUs (AMD EPYC), summing to 6.4 min.", "r²SCAN single point with band energies, 3 runs (20 atoms, 150 k-points, bands at 163 k-points, spin-polarised): 29 to 36 s each on 16 vCPUs (AMD EPYC), summing to 98 s.", "Together these used 2.1 vCPU-hours."]}}